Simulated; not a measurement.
{"formula": "BaSr4H10", "space_group": "R-3m", "property": "effective masses", "method": {"name": "r²SCAN without spin–orbit coupling or phonons, as the bare bands' conductivity masses, averaged over each edge's carriers at 300 K", "program": "The DFT code and BoltzTraP2 26.3.1", "known_error": "In our tests against HSE06 with spin–orbit coupling, r²SCAN's mean masses were 8% off for the electrons of 12 semiconductors and 13% off for the holes of nine, which were mostly too light."}, "notes": ["A carrier's mass is the harmonic mean over directions.", "The distance to the next band is the least at one k-point, among the states within 0.1 eV of the edge.", "Coordinates of k are in the reciprocal axes of the conventional cell.", "The remaining notes are on the crystal's structure and ground state.", "The gap in r²SCAN is typically 20 to 30% too narrow, by our tests."], "structure": {"cell": {"a": 4.212, "c": 51.565}, "sites": [["Ba", "3a", 0, 0, 0], ["Sr", "6c", 0, 0, 0.1992], ["Sr", "6c", 0, 0, 0.4025], ["H", "6c", 0, 0, 0.0531], ["H", "6c", 0, 0, 0.1501], ["H", "6c", 0, 0, 0.2482], ["H", "6c", 0, 0, 0.3533], ["H", "6c", 0, 0, 0.4516]], "relaxed_in": "r²SCAN", "starting_structure": "a calculated one from the Alexandria database"}, "values": {"electron_mass_mₑ": 0.61, "electron_masses_by_direction_mₑ": {"in the ab plane": 0.54, "along c": 0.85}, "electron_density_of_states_mass_mₑ": 1.3, "effective_density_of_conduction_states_at_300_K_per_cm3": 3.8e+19, "conduction_bottom_at": "zone-boundary point k = (0, 0.5, 1)", "distance_to_the_next_conduction_band_eV": 0.36, "hole_mass_mₑ": 0.43, "hole_masses_by_direction_mₑ": {"in the ab plane": 0.42, "along c": 0.44}, "hole_density_of_states_mass_mₑ": 0.41, "effective_density_of_valence_states_at_300_K_per_cm3": 6.6e+18, "valence_top_at": "Γ", "distance_to_the_next_valence_band_eV": 0.48}, "ground_state": {"method": "r²SCAN", "program": "dft", "energy_above_hull_meV_per_atom": 39, "magnetic_order": "none"}, "run_times": {"this_property": ["r²SCAN single point with band energies (15 atoms, 49 k-points, bands at 28 k-points): 8 s on 4 vCPUs (Intel Xeon).", "r²SCAN single point with band energies, 5 runs (15 atoms, 49 k-points): from 9 s (bands at 114 k-points) to 20 s (bands at 320 k-points) on 16 vCPUs (Intel Xeon), summing to 72 s.", "BoltzTraP2, band interpolation and Boltzmann transport (15 atoms, 4 bands, 471 irreducible k-points): 13 s on 4 vCPUs (AMD EPYC).", "Together these used 21 vCPU-minutes."]}}